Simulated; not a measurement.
{"formula": "FeSnSbO6", "space_group": "P4_2nm", "property": "band gap", "method": {"name": "HSE06, without phonons or spin–orbit coupling, but for the values that name the coupling", "program": "dft", "known_error": "In our tests on 44 magnetic insulators of 3d metals, HSE06 missed the measured gap, mostly an edge of absorption, by 0.7 eV on average, and was usually too wide."}, "notes": ["Whether the gap is direct is judged in the zone of the magnetic cell, which is twice as large as the crystal's primitive cell and folds its bands.", "Excitations within a partly filled d shell can absorb light far below this gap.", "That is with the moments along c, and is only an estimate, since a magnet's band edges may be other states in the two methods.", "The remaining notes are on the crystal's structure and ground state.", "r²SCAN+U can choose the wrong magnetic order, or give one to a crystal that really has none."], "structure": {"cell": {"a": 4.686, "c": 9.366}, "sites": [["Fe", "2a", 0, 0, 0], ["Sn", "2a", 0, 0, 0.3321], ["Sb", "2a", 0, 0, 0.666], ["O", "4c", 0.19, 0.19, 0.8298], ["O", "4c", 0.1994, 0.1994, 0.164], ["O", "4c", 0.195, 0.195, 0.5045]], "relaxed_in": "r²SCAN+U (U = 2.5 eV on Fe)", "starting_structure": "a guess, made by putting other elements into another crystal's structure, and relaxing or resizing it with learned potentials"}, "values": {"band_gap_eV": 3.61, "gap_type": "direct", "least_direct_gap_eV": 3.61, "band_gap_with_spin_orbit_eV": 3.61, "sizes_of_the_largest_moments_within_atomic_spheres_μB": {"Fe": 4.1}}, "ground_state": {"method": "r²SCAN+U", "program": "dft", "energy_above_hull_meV_per_atom": 0, "band_gap_eV": 2.54, "band_gap_with_spin_orbit_eV": 2.54, "magnetic_order": "antiferromagnetic"}, "notes_on_the_results": {"notes": ["Spin–orbit coupling doesn't change the gap in r²SCAN+U on this structure, and so is taken not to change HSE06's."]}, "run_times": {"this_property": ["HSE06 single point with band energies (36 atoms, 45 k-points, bands at 3 k-points, spin-polarised): 7.3 min on 32 vCPUs (AMD EPYC)."]}}